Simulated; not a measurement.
{"material": "amorphous Sr₀.₇Al₀.₃O₁.₁₅ on 4H-SiC", "family": "amorphous insulators on GaN and silicon carbide", "design": {"channel": "4H-SiC", "host": "Sr", "guest": "Al", "share": 0.3, "nitrogen": 0}, "what": "one periodic stack of amorphous Sr₀.₇Al₀.₃O₁.₁₅ and 4H-SiC(0001), with two interfaces", "formula": "Al14Sr33C120H24O66Si120", "method": "Quenched from the melt with the learned potential PET-MAD, and partly relaxed in r²SCAN with the channel's inner planes held. The barriers use this stack's line-up, HSE06 edges for the channel, and dielectric-dependent PBE0 edges for the vibrating glass. The channel is two mirrored halves, whose backs are capped with hydrogen and face each other across a gap.", "check_against_measurements": {"summary": "Barriers for holes were compared with 18 photoemission values from three groups, mostly of simple oxides on GaN. A change of insulator within one group's values was 0.63 eV off, against 1.03 eV for predicting no change, but among the metal oxides alone it was hardly better than predicting no change. Barriers for electrons failed the same check (1.6 eV off, no better than no change), and oxynitrides, the interface's own dipole and the other properties are unchecked.", "properties": {"barrier for holes": {"bar": "missed, with an error in a change of 0.63 eV, where 0.5 was allowed and predicting no change gives 1.03", "least_change_taken_as_resolved": "0.65 eV"}}, "failed": {"barrier for electrons": "an error in a change of 1.63 eV, against a bar of 0.50 and 1.60 for predicting no change"}}, "known_limit": "Against 12 measured cases on GaN and SiC, ten of this method's conduction edges were within about 0.8 eV, as often high as low. MgO's was about 3 eV too low, and that of an oxide of Al and Ti 1.5 eV too high. So a change in the barrier for electrons between insulators was no better than predicting none.", "caveats": ["By our own rule, a cell is partly crystallised if its cations' strongest Bragg peak is over half a perfect crystal's. Glassy ones have 0.15 to 0.4 of it, and some lie between.", "The hybrid's gaps of these glasses can miss those of real films by about 2 eV either way. Silica's is 9.9 eV against a measured 8.9 (Afanas'ev and Stesmans, 2000), and MgO's barriers on GaN are 2.3 eV for holes and 0.1 for electrons, against a measured 1.2 and 2.8 (Supardan and colleagues, 2019)."], "quench_ps": 13.8, "partly_crystallised": false, "strongest_bragg_peak_of_the_cations": 0.285, "barriers_ev": {"electrons": 2.151, "holes": -0.006}, "r2scan_gap_at_one_k_point_ev": 0.122, "largest_force_left_ev_angstrom": 0.099, "structure_from_learned_potential": {"lattice_angstrom": [[9.228, 5.328, 0.0], [-9.228, 5.328, 0.0], [0.0, 0.0, 49.897]], "sites_fractional": [["Si", 0.0026, 0.502, 0.5422], ["Si", 0.1658, 0.8342, 0.5491], ["Si", 0.0007, 0.0051, 0.5469], ["Si", 0.1716, 0.3402, 0.5509], ["Si", 0.3341, 0.6697, 0.551], ["Si", 0.3323, 0.1703, 0.549], ["Si", 0.5004, 0.5038, 0.5503], ["Si", 0.6696, 0.842, 0.5521], ["Si", 0.4991, 0.0006, 0.5421], ["Si", 0.6574, 0.3325, 0.5508], ["Si", 0.8382, 0.6773, 0.5509], ["Si", 0.8354, 0.1734, 0.5508], ["C", 0.1685, 0.6704, 0.5362], ["C", 0.3319, 0.0012, 0.5366], ["C", 0.1684, 0.1724, 0.5362], ["C", 0.3358, 0.5053, 0.5371], ["C", 0.5009, 0.8347, 0.5367], ["C", 0.4996, 0.3368, 0.5362], ["C", 0.6693, 0.6724, 0.5385], ["C", 0.8328, 0.0064, 0.5368], ["C", 0.6663, 0.1709, 0.5374], ["C", 0.831, 0.5014, 0.5392], ["C", 0.0015, 0.8357, 0.5356], ["C", 0.002, 0.3348, 0.5362], ["Si", 0.1674, 0.6672, 0.4981], ["Si", 0.3323, 0.0002, 0.4981], ["Si", 0.1674, 0.1686, 0.4987], ["Si", 0.3339, 0.5006, 0.4993], ["Si", 0.5006, 0.8325, 0.4984], ["Si", 0.4997, 0.3343, 0.4988], ["Si", 0.6674, 0.6683, 0.4998], ["Si", 0.8328, 0.0009, 0.4991], ["Si", 0.667, 0.1677, 0.4984], ["Si", 0.832, 0.5004, 0.4988], ["Si", 0.9996, 0.8333, 0.4984], ["Si", 0.0009, 0.3327, 0.4983], ["C", 0.1667, 0.5, 0.4862], ["C", 0.3333, 0.8333, 0.4862], ["C", 0.1667, 1.0, 0.4862], ["C", 0.3333, 0.3333, 0.4862], ["C", 0.5, 0.6667, 0.4862], ["C", 0.5, 0.1667, 0.4862], ["C", 0.6667, 0.5, 0.4862], ["C", 0.8333, 0.8333, 0.4862], ["C", 0.6667, 1.0, 0.4862], ["C", 0.8333, 0.3333, 0.4862], ["C", 0.0, 0.6667, 0.4862], ["C", 0.0, 0.1667, 0.4862], ["Si", 0.1667, 0.5, 0.4483], ["Si", 0.3333, 0.8333, 0.4483], ["Si", 0.1667, 1.0, 0.4483], ["Si", 0.3333, 0.3333, 0.4483], ["Si", 0.5, 0.6667, 0.4483], ["Si", 0.5, 0.1667, 0.4483], ["Si", 0.6667, 0.5, 0.4483], ["Si", 0.8333, 0.8333, 0.4483], ["Si", 0.6667, 1.0, 0.4483], ["Si", 0.8333, 0.3333, 0.4483], ["Si", 0.0, 0.6667, 0.4483], ["Si", 0.0, 0.1667, 0.4483], ["C", 0.1667, 0.6667, 0.4357], ["C", 0.3333, 0.0, 0.4357], ["C", 0.1667, 0.1667, 0.4357], ["C", 0.3333, 0.5, 0.4357], ["C", 0.5, 0.8333, 0.4357], ["C", 0.5, 0.3333, 0.4357], ["C", 0.6667, 0.6667, 0.4357], ["C", 0.8333, 0.0, 0.4357], ["C", 0.6667, 0.1667, 0.4357], ["C", 0.8333, 0.5, 0.4357], ["C", 0.0, 0.8333, 0.4357], ["C", 0.0, 0.3333, 0.4357], ["Si", 0.1667, 0.6667, 0.3978], ["Si", 0.3333, 0.0, 0.3978], ["Si", 0.1667, 0.1667, 0.3978], ["Si", 0.3333, 0.5, 0.3978], ["Si", 0.5, 0.8333, 0.3978], ["Si", 0.5, 0.3333, 0.3978], ["Si", 0.6667, 0.6667, 0.3978], ["Si", 0.8333, 0.0, 0.3978], ["Si", 0.6667, 0.1667, 0.3978], ["Si", 0.8333, 0.5, 0.3978], ["Si", 0.0, 0.8333, 0.3978], ["Si", 0.0, 0.3333, 0.3978], ["C", 1.0, 0.5, 0.3853], ["C", 0.1667, 0.8333, 0.3853], ["C", 0.0, 0.0, 0.3853], ["C", 0.1667, 0.3333, 0.3853], ["C", 0.3333, 0.6667, 0.3853], ["C", 0.3333, 0.1667, 0.3853], ["C", 0.5, 0.5, 0.3853], ["C", 0.6667, 0.8333, 0.3853], ["C", 0.5, 1.0, 0.3853], ["C", 0.6667, 0.3333, 0.3853], ["C", 0.8333, 0.6667, 0.3853], ["C", 0.8333, 0.1667, 0.3853], ["Si", 1.0, 0.5, 0.3474], ["Si", 0.1667, 0.8333, 0.3474], ["Si", 0.0, 0.0, 0.3474], ["Si", 0.1667, 0.3333, 0.3474], ["Si", 0.3333, 0.6667, 0.3474], ["Si", 0.3333, 0.1667, 0.3474], ["Si", 0.5, 0.5, 0.3474], ["Si", 0.6667, 0.8333, 0.3474], ["Si", 0.5, 1.0, 0.3474], ["Si", 0.6667, 0.3333, 0.3474], ["Si", 0.8333, 0.6667, 0.3474], ["Si", 0.8333, 0.1667, 0.3474], ["C", 0.1667, 0.6667, 0.3347], ["C", 0.3333, 0.0, 0.3347], ["C", 0.1667, 0.1667, 0.3347], ["C", 0.3333, 0.5, 0.3347], ["C", 0.5, 0.8333, 0.3347], ["C", 0.5, 0.3333, 0.3347], ["C", 0.6667, 0.6667, 0.3347], ["C", 0.8333, 0.0, 0.3347], ["C", 0.6667, 0.1667, 0.3347], ["C", 0.8333, 0.5, 0.3347], ["C", 0.0, 0.8333, 0.3347], ["C", 0.0, 0.3333, 0.3347], ["H", 0.1667, 0.6667, 0.3133], ["H", 0.3333, 0.0, 0.3133], ["H", 0.1667, 0.1667, 0.3133], ["H", 0.3333, 0.5, 0.3133], ["H", 0.5, 0.8333, 0.3133], ["H", 0.5, 0.3333, 0.3133], ["H", 0.6667, 0.6667, 0.3133], ["H", 0.8333, 0.0, 0.3133], ["H", 0.6667, 0.1667, 0.3133], ["H", 0.8333, 0.5, 0.3133], ["H", 0.0, 0.8333, 0.3133], ["H", 0.0, 0.3333, 0.3133], ["Si", 0.0016, 0.5034, 0.9968], ["Si", 0.1648, 0.835, 0.9969], ["Si", 0.0046, 0.0077, 0.0004], ["Si", 0.1686, 0.3358, 0.0002], ["Si", 0.3418, 0.6687, 0.9975], ["Si", 0.3324, 0.1685, 0.9996], ["Si", 0.5007, 0.5015, 0.0076], ["Si", 0.6673, 0.8417, 0.9994], ["Si", 0.497, 0.9986, 0.9981], ["Si", 0.6691, 0.3357, 0.9971], ["Si", 0.8327, 0.6687, 0.9967], ["Si", 0.8361, 0.171, 0.0088], ["C", 0.1704, 0.6686, 0.0102], ["C", 0.3327, 0.0018, 0.0114], ["C", 0.1694, 0.1711, 0.0136], ["C", 0.3334, 0.501, 0.0131], ["C", 0.5008, 0.8364, 0.0125], ["C", 0.5027, 0.3339, 0.0121], ["C", 0.6676, 0.6711, 0.0117], ["C", 0.836, 0.0028, 0.0136], ["C", 0.666, 0.1683, 0.0118], ["C", 0.8337, 0.5026, 0.0108], ["C", 0.9981, 0.8351, 0.0111], ["C", 0.0037, 0.3387, 0.0127], ["Si", 0.1675, 0.6679, 0.0489], ["Si", 0.3322, 0.999, 0.0496], ["Si", 0.1672, 0.1668, 0.0508], ["Si", 0.3327, 0.5005, 0.0512], ["Si", 0.4991, 0.8338, 0.05], ["Si", 0.5007, 0.3327, 0.0508], ["Si", 0.6676, 0.668, 0.0507], ["Si", 0.8337, 0.9996, 0.0515], ["Si", 0.6657, 0.1669, 0.0508], ["Si", 0.8341, 0.5013, 0.0492], ["Si", 0.0002, 0.833, 0.0495], ["Si", 0.0014, 0.3354, 0.0511], ["C", 0.1667, 0.5, 0.063], ["C", 0.3333, 0.8333, 0.063], ["C", 0.1667, 1.0, 0.063], ["C", 0.3333, 0.3333, 0.063], ["C", 0.5, 0.6667, 0.063], ["C", 0.5, 0.1667, 0.063], ["C", 0.6667, 0.5, 0.063], ["C", 0.8333, 0.8333, 0.063], ["C", 0.6667, 1.0, 0.063], ["C", 0.8333, 0.3333, 0.063], ["C", 0.0, 0.6667, 0.063], ["C", 0.0, 0.1667, 0.063], ["Si", 0.1667, 0.5, 0.1009], ["Si", 0.3333, 0.8333, 0.1009], ["Si", 0.1667, 1.0, 0.1009], ["Si", 0.3333, 0.3333, 0.1009], ["Si", 0.5, 0.6667, 0.1009], ["Si", 0.5, 0.1667, 0.1009], ["Si", 0.6667, 0.5, 0.1009], ["Si", 0.8333, 0.8333, 0.1009], ["Si", 0.6667, 1.0, 0.1009], ["Si", 0.8333, 0.3333, 0.1009], ["Si", 0.0, 0.6667, 0.1009], ["Si", 0.0, 0.1667, 0.1009], ["C", 0.1667, 0.6667, 0.1136], ["C", 0.3333, 0.0, 0.1136], ["C", 0.1667, 0.1667, 0.1136], ["C", 0.3333, 0.5, 0.1136], ["C", 0.5, 0.8333, 0.1136], ["C", 0.5, 0.3333, 0.1136], ["C", 0.6667, 0.6667, 0.1136], ["C", 0.8333, 0.0, 0.1136], ["C", 0.6667, 0.1667, 0.1136], ["C", 0.8333, 0.5, 0.1136], ["C", 0.0, 0.8333, 0.1136], ["C", 0.0, 0.3333, 0.1136], ["Si", 0.1667, 0.6667, 0.1514], ["Si", 0.3333, 0.0, 0.1514], ["Si", 0.1667, 0.1667, 0.1514], ["Si", 0.3333, 0.5, 0.1514], ["Si", 0.5, 0.8333, 0.1514], ["Si", 0.5, 0.3333, 0.1514], ["Si", 0.6667, 0.6667, 0.1514], ["Si", 0.8333, 0.0, 0.1514], ["Si", 0.6667, 0.1667, 0.1514], ["Si", 0.8333, 0.5, 0.1514], ["Si", 0.0, 0.8333, 0.1514], ["Si", 0.0, 0.3333, 0.1514], ["C", 1.0, 0.5, 0.1639], ["C", 0.1667, 0.8333, 0.1639], ["C", 0.0, 0.0, 0.1639], ["C", 0.1667, 0.3333, 0.1639], ["C", 0.3333, 0.6667, 0.1639], ["C", 0.3333, 0.1667, 0.1639], ["C", 0.5, 0.5, 0.1639], ["C", 0.6667, 0.8333, 0.1639], ["C", 0.5, 1.0, 0.1639], ["C", 0.6667, 0.3333, 0.1639], ["C", 0.8333, 0.6667, 0.1639], ["C", 0.8333, 0.1667, 0.1639], ["Si", 1.0, 0.5, 0.2018], ["Si", 0.1667, 0.8333, 0.2018], ["Si", 0.0, 0.0, 0.2018], ["Si", 0.1667, 0.3333, 0.2018], ["Si", 0.3333, 0.6667, 0.2018], ["Si", 0.3333, 0.1667, 0.2018], ["Si", 0.5, 0.5, 0.2018], ["Si", 0.6667, 0.8333, 0.2018], ["Si", 0.5, 1.0, 0.2018], ["Si", 0.6667, 0.3333, 0.2018], ["Si", 0.8333, 0.6667, 0.2018], ["Si", 0.8333, 0.1667, 0.2018], ["C", 0.1667, 0.6667, 0.2145], ["C", 0.3333, 0.0, 0.2145], ["C", 0.1667, 0.1667, 0.2145], ["C", 0.3333, 0.5, 0.2145], ["C", 0.5, 0.8333, 0.2145], ["C", 0.5, 0.3333, 0.2145], ["C", 0.6667, 0.6667, 0.2145], ["C", 0.8333, 0.0, 0.2145], ["C", 0.6667, 0.1667, 0.2145], ["C", 0.8333, 0.5, 0.2145], ["C", 0.0, 0.8333, 0.2145], ["C", 0.0, 0.3333, 0.2145], ["H", 0.1667, 0.6667, 0.2359], ["H", 0.3333, 0.0, 0.2359], ["H", 0.1667, 0.1667, 0.2359], ["H", 0.3333, 0.5, 0.2359], ["H", 0.5, 0.8333, 0.2359], ["H", 0.5, 0.3333, 0.2359], ["H", 0.6667, 0.6667, 0.2359], ["H", 0.8333, 0.0, 0.2359], ["H", 0.6667, 0.1667, 0.2359], ["H", 0.8333, 0.5, 0.2359], ["H", 0.0, 0.8333, 0.2359], ["H", 0.0, 0.3333, 0.2359], ["O", 0.9829, 0.4715, 0.6924], ["O", 0.4033, 0.9077, 0.712], ["Al", 0.2568, 0.9416, 0.7156], ["Sr", 0.3258, 0.5396, 0.6183], ["O", 0.7629, 0.2217, 0.803], ["Al", 0.7617, 0.8696, 0.8915], ["Sr", 0.4353, 0.5616, 0.8715], ["O", 0.6471, 0.5968, 0.853], ["O", 0.5029, 0.0105, 0.7812], ["O", 0.1956, 0.6445, 0.7977], ["O", 0.1322, 0.8788, 0.689], ["Sr", 0.5628, 0.8825, 0.6778], ["O", 0.8561, 0.8497, 0.7979], ["O", 0.8379, 0.1993, 0.5825], ["O", 0.6674, 0.856, 0.5837], ["O", 0.9938, 0.4853, 0.9651], ["O", 0.3418, 0.1717, 0.5811], ["O", 0.8521, 0.5635, 0.6465], ["O", 0.1847, 0.1739, 0.9193], ["Sr", 0.4511, 0.2077, 0.9228], ["O", 0.058, 0.233, 0.6605], ["O", 0.4738, 0.6712, 0.7954], ["O", 0.8474, 0.9942, 0.9178], ["O", 0.8568, 0.507, 0.8198], ["O", 0.8181, 0.9825, 0.8628], ["Al", 0.0294, 0.8667, 0.5957], ["O", 0.1686, 0.875, 0.7473], ["Al", 0.7044, 0.3283, 0.8208], ["Al", 0.7193, 0.5738, 0.8826], ["Sr", 0.0117, 0.7177, 0.7878], ["Sr", 0.0259, 0.3665, 0.8166], ["O", 0.2092, 0.5337, 0.7353], ["O", 0.1598, 0.8337, 0.5815], ["Al", 0.8699, 0.1674, 0.6627], ["Sr", 0.4006, 0.0353, 0.8284], ["O", 0.1091, 0.2044, 0.7984], ["O", 0.8478, 0.5155, 0.8835], ["Sr", 0.8943, 0.4786, 0.6051], ["Sr", 0.9798, 0.0324, 0.7628], ["Sr", 0.6252, 0.0779, 0.6163], ["O", 0.1141, 0.5565, 0.6406], ["O", 0.1573, 0.8389, 0.9646], ["Sr", 0.3285, 0.8159, 0.937], ["Sr", 0.0665, 0.6414, 0.8515], ["O", 0.4973, 0.4873, 0.5829], ["Al", 0.1754, 0.1918, 0.9531], ["Al", 0.4739, 0.3245, 0.5985], ["O", 0.7673, 0.24, 0.9069], ["O", 0.3855, 0.9832, 0.9021], ["Sr", 0.5761, 0.9943, 0.8774], ["Sr", 0.3459, 0.7754, 0.7561], ["Al", 0.8054, 0.3362, 0.8759], ["Sr", 0.6729, 0.926, 0.8082], ["Sr", 0.2192, 0.1367, 0.6657], ["Sr", 0.74, 0.7837, 0.6246], ["Sr", 0.1953, 0.8178, 0.6471], ["Sr", 0.2279, 0.5026, 0.6882], ["Al", 0.6793, 0.151, 0.7716], ["O", 0.6491, 0.262, 0.7487], ["Sr", 0.0056, 0.1582, 0.6128], ["O", 0.3717, 0.6599, 0.9662], ["Al", 0.6547, 0.4317, 0.7412], ["O", 0.824, 0.7468, 0.8981], ["O", 0.4354, 0.319, 0.6315], ["O", 0.7785, 0.1235, 0.6929], ["Sr", 0.2828, 0.4341, 0.771], ["O", 0.3245, 0.1827, 0.9672], ["O", 0.6873, 0.8633, 0.9679], ["O", 0.356, 0.371, 0.6896], ["O", 0.0023, 0.9956, 0.579], ["Sr", 0.9962, 0.2018, 0.8927], ["O", 0.5402, 0.301, 0.8065], ["Al", 0.3315, 0.2928, 0.7209], ["O", 0.4533, 0.8458, 0.8366], ["O", 0.0179, 0.041, 0.9682], ["Sr", 0.9951, 0.8831, 0.9326], ["O", 0.5238, 0.669, 0.6516], ["O", 0.1714, 0.337, 0.9678], ["O", 0.1468, 0.8794, 0.8284], ["O", 0.9679, 0.3603, 0.8629], ["O", 0.5021, 0.0018, 0.9659], ["O", 0.3302, 0.6819, 0.5823], ["O", 0.3451, 0.1353, 0.7149], ["O", 0.4677, 0.3892, 0.7465], ["Sr", 0.388, 0.1512, 0.7689], ["Sr", 0.6621, 0.5873, 0.8042], ["Sr", 0.0108, 0.9952, 0.8315], ["Sr", 0.5878, 0.1787, 0.7002], ["O", 0.5816, 0.4708, 0.9071], ["O", 0.4532, 0.9827, 0.65], ["O", 0.7787, 0.0116, 0.6412], ["O", 0.7944, 0.0937, 0.7584], ["O", 0.6841, 0.4462, 0.7064], ["Sr", 0.5872, 0.655, 0.9402], ["Al", 0.3477, 0.6804, 0.818], ["Al", 0.9429, 0.4724, 0.659], ["O", 0.1684, 0.3461, 0.5827], ["O", 0.8661, 0.6963, 0.5838], ["O", 0.6539, 0.3182, 0.9651], ["O", 0.8387, 0.2952, 0.6433], ["O", 0.6398, 0.328, 0.5839], ["O", 0.8166, 0.668, 0.9643], ["Sr", 0.9433, 0.653, 0.7134], ["O", 0.1622, 0.2358, 0.7356], ["Sr", 0.7443, 0.0944, 0.9465], ["O", 0.7972, 0.5814, 0.7566], ["Sr", 0.585, 0.4857, 0.6664], ["Sr", 0.8271, 0.4808, 0.934], ["Sr", 0.9546, 0.2924, 0.7271], ["O", 0.6575, 0.2411, 0.8535], ["O", 0.0432, 0.9212, 0.628], ["O", 0.2587, 0.5418, 0.8418], ["O", 0.5707, 0.7796, 0.8992]]}, "structure_after_r2scan": {"lattice_angstrom": [[9.228, 5.328, 0.0], [-9.228, 5.328, 0.0], [0.0, 0.0, 49.897]], "sites_fractional": [["Si", 0.0014, 0.4996, 0.5421], ["Si", 0.1654, 0.832, 0.5491], ["Si", 0.0003, 0.0013, 0.5485], ["Si", 0.1691, 0.3351, 0.5511], ["Si", 0.333, 0.6656, 0.5517], ["Si", 0.3313, 0.1667, 0.5486], ["Si", 0.4991, 0.5, 0.5503], ["Si", 0.6684, 0.8368, 0.5525], ["Si", 0.4979, 0.9977, 0.5419], ["Si", 0.656, 0.3292, 0.5504], ["Si", 0.8373, 0.6724, 0.5511], ["Si", 0.8326, 0.1686, 0.5512], ["C", 0.168, 0.6677, 0.5365], ["C", 0.3311, 0.9983, 0.5361], ["C", 0.1661, 0.1679, 0.5365], ["C", 0.334, 0.5015, 0.5373], ["C", 0.4998, 0.8317, 0.5371], ["C", 0.4981, 0.3339, 0.5359], ["C", 0.6683, 0.6686, 0.5385], ["C", 0.8328, 0.0027, 0.5375], ["C", 0.6652, 0.1677, 0.5372], ["C", 0.83, 0.4982, 0.5386], ["C", 0.0004, 0.8335, 0.536], ["C", 0.9998, 0.332, 0.5366], ["Si", 0.1674, 0.6668, 0.4983], ["Si", 0.3321, 0.9997, 0.498], ["Si", 0.167, 0.1678, 0.4991], ["Si", 0.3335, 0.4999, 0.4997], ["Si", 0.5004, 0.832, 0.4987], ["Si", 0.4993, 0.3337, 0.4988], ["Si", 0.6675, 0.6679, 0.5], ["Si", 0.833, 0.0002, 0.4996], ["Si", 0.6666, 0.1669, 0.4984], ["Si", 0.8318, 0.4999, 0.4988], ["Si", 0.9994, 0.8332, 0.4988], ["Si", 0.0007, 0.3322, 0.4985], ["C", 0.1667, 0.5, 0.4862], ["C", 0.3333, 0.8333, 0.4862], ["C", 0.1667, 1.0, 0.4862], ["C", 0.3333, 0.3333, 0.4862], ["C", 0.5, 0.6667, 0.4862], ["C", 0.5, 0.1667, 0.4862], ["C", 0.6667, 0.5, 0.4862], ["C", 0.8333, 0.8333, 0.4862], ["C", 0.6667, 1.0, 0.4862], ["C", 0.8333, 0.3333, 0.4862], ["C", 0.0, 0.6667, 0.4862], ["C", 0.0, 0.1667, 0.4862], ["Si", 0.1667, 0.5, 0.4483], ["Si", 0.3333, 0.8333, 0.4483], ["Si", 0.1667, 1.0, 0.4483], ["Si", 0.3333, 0.3333, 0.4483], ["Si", 0.5, 0.6667, 0.4483], ["Si", 0.5, 0.1667, 0.4483], ["Si", 0.6667, 0.5, 0.4483], ["Si", 0.8333, 0.8333, 0.4483], ["Si", 0.6667, 1.0, 0.4483], ["Si", 0.8333, 0.3333, 0.4483], ["Si", 0.0, 0.6667, 0.4483], ["Si", 0.0, 0.1667, 0.4483], ["C", 0.1667, 0.6667, 0.4357], ["C", 0.3333, 0.0, 0.4357], ["C", 0.1667, 0.1667, 0.4357], ["C", 0.3333, 0.5, 0.4357], ["C", 0.5, 0.8333, 0.4357], ["C", 0.5, 0.3333, 0.4357], ["C", 0.6667, 0.6667, 0.4357], ["C", 0.8333, 0.0, 0.4357], ["C", 0.6667, 0.1667, 0.4357], ["C", 0.8333, 0.5, 0.4357], ["C", 0.0, 0.8333, 0.4357], ["C", 0.0, 0.3333, 0.4357], ["Si", 0.1667, 0.6667, 0.3978], ["Si", 0.3333, 0.0, 0.3978], ["Si", 0.1667, 0.1667, 0.3978], ["Si", 0.3333, 0.5, 0.3978], ["Si", 0.5, 0.8333, 0.3978], ["Si", 0.5, 0.3333, 0.3978], ["Si", 0.6667, 0.6667, 0.3978], ["Si", 0.8333, 0.0, 0.3978], ["Si", 0.6667, 0.1667, 0.3978], ["Si", 0.8333, 0.5, 0.3978], ["Si", 0.0, 0.8333, 0.3978], ["Si", 0.0, 0.3333, 0.3978], ["C", 1.0, 0.5, 0.3853], ["C", 0.1667, 0.8333, 0.3853], ["C", 0.0, 0.0, 0.3853], ["C", 0.1667, 0.3333, 0.3853], ["C", 0.3333, 0.6667, 0.3853], ["C", 0.3333, 0.1667, 0.3853], ["C", 0.5, 0.5, 0.3853], ["C", 0.6667, 0.8333, 0.3853], ["C", 0.5, 1.0, 0.3853], ["C", 0.6667, 0.3333, 0.3853], ["C", 0.8333, 0.6667, 0.3853], ["C", 0.8333, 0.1667, 0.3853], ["Si", 1.0, 0.5, 0.3474], ["Si", 0.1667, 0.8333, 0.3474], ["Si", 0.0, 0.0, 0.3474], ["Si", 0.1667, 0.3333, 0.3474], ["Si", 0.3333, 0.6667, 0.3474], ["Si", 0.3333, 0.1667, 0.3474], ["Si", 0.5, 0.5, 0.3474], ["Si", 0.6667, 0.8333, 0.3474], ["Si", 0.5, 1.0, 0.3474], ["Si", 0.6667, 0.3333, 0.3474], ["Si", 0.8333, 0.6667, 0.3474], ["Si", 0.8333, 0.1667, 0.3474], ["C", 0.1667, 0.6667, 0.3347], ["C", 0.3333, 0.0, 0.3347], ["C", 0.1667, 0.1667, 0.3347], ["C", 0.3333, 0.5, 0.3347], ["C", 0.5, 0.8333, 0.3347], ["C", 0.5, 0.3333, 0.3347], ["C", 0.6667, 0.6667, 0.3347], ["C", 0.8333, 0.0, 0.3347], ["C", 0.6667, 0.1667, 0.3347], ["C", 0.8333, 0.5, 0.3347], ["C", 0.0, 0.8333, 0.3347], ["C", 0.0, 0.3333, 0.3347], ["H", 0.1667, 0.6667, 0.3133], ["H", 0.3333, 0.0, 0.3133], ["H", 0.1667, 0.1667, 0.3133], ["H", 0.3333, 0.5, 0.3133], ["H", 0.5, 0.8333, 0.3133], ["H", 0.5, 0.3333, 0.3133], ["H", 0.6667, 0.6667, 0.3133], ["H", 0.8333, 0.0, 0.3133], ["H", 0.6667, 0.1667, 0.3133], ["H", 0.8333, 0.5, 0.3133], ["H", 0.0, 0.8333, 0.3133], ["H", 0.0, 0.3333, 0.3133], ["Si", 0.0009, 0.5016, 0.9969], ["Si", 0.1654, 0.8338, 0.9973], ["Si", 0.0046, 0.0055, 0.0], ["Si", 0.1681, 0.3329, 0.0001], ["Si", 0.3417, 0.6655, 0.9983], ["Si", 0.3327, 0.1671, 0.9997], ["Si", 0.4991, 0.4991, 0.0078], ["Si", 0.6663, 0.8381, 0.9993], ["Si", 0.4976, 0.9967, 0.9979], ["Si", 0.6682, 0.3349, 0.998], ["Si", 0.833, 0.6664, 0.997], ["Si", 0.8356, 0.1696, 0.0085], ["C", 0.1703, 0.6671, 0.0105], ["C", 0.3337, 0.0008, 0.0115], ["C", 0.1687, 0.1685, 0.0137], ["C", 0.3318, 0.4979, 0.0137], ["C", 0.5009, 0.8347, 0.0127], ["C", 0.5015, 0.3326, 0.0127], ["C", 0.6671, 0.6685, 0.0118], ["C", 0.8357, 0.0016, 0.0132], ["C", 0.6658, 0.1666, 0.012], ["C", 0.8342, 0.5013, 0.0112], ["C", 0.9981, 0.8338, 0.0113], ["C", 0.0032, 0.3369, 0.0126], ["Si", 0.1674, 0.6676, 0.0488], ["Si", 0.3324, 0.9988, 0.0494], ["Si", 0.1671, 0.1663, 0.0506], ["Si", 0.3324, 0.4995, 0.0513], ["Si", 0.4991, 0.8336, 0.0499], ["Si", 0.5003, 0.3328, 0.0509], ["Si", 0.6671, 0.6673, 0.0506], ["Si", 0.8335, 0.9996, 0.0512], ["Si", 0.6657, 0.1665, 0.0507], ["Si", 0.8342, 0.5011, 0.0492], ["Si", 0.0003, 0.8329, 0.0493], ["Si", 0.0012, 0.3348, 0.0509], ["C", 0.1667, 0.5, 0.063], ["C", 0.3333, 0.8333, 0.063], ["C", 0.1667, 1.0, 0.063], ["C", 0.3333, 0.3333, 0.063], ["C", 0.5, 0.6667, 0.063], ["C", 0.5, 0.1667, 0.063], ["C", 0.6667, 0.5, 0.063], ["C", 0.8333, 0.8333, 0.063], ["C", 0.6667, 1.0, 0.063], ["C", 0.8333, 0.3333, 0.063], ["C", 0.0, 0.6667, 0.063], ["C", 0.0, 0.1667, 0.063], ["Si", 0.1667, 0.5, 0.1009], ["Si", 0.3333, 0.8333, 0.1009], ["Si", 0.1667, 1.0, 0.1009], ["Si", 0.3333, 0.3333, 0.1009], ["Si", 0.5, 0.6667, 0.1009], ["Si", 0.5, 0.1667, 0.1009], ["Si", 0.6667, 0.5, 0.1009], ["Si", 0.8333, 0.8333, 0.1009], ["Si", 0.6667, 1.0, 0.1009], ["Si", 0.8333, 0.3333, 0.1009], ["Si", 0.0, 0.6667, 0.1009], ["Si", 0.0, 0.1667, 0.1009], ["C", 0.1667, 0.6667, 0.1136], ["C", 0.3333, 0.0, 0.1136], ["C", 0.1667, 0.1667, 0.1136], ["C", 0.3333, 0.5, 0.1136], ["C", 0.5, 0.8333, 0.1136], ["C", 0.5, 0.3333, 0.1136], ["C", 0.6667, 0.6667, 0.1136], ["C", 0.8333, 0.0, 0.1136], ["C", 0.6667, 0.1667, 0.1136], ["C", 0.8333, 0.5, 0.1136], ["C", 0.0, 0.8333, 0.1136], ["C", 0.0, 0.3333, 0.1136], ["Si", 0.1667, 0.6667, 0.1514], ["Si", 0.3333, 0.0, 0.1514], ["Si", 0.1667, 0.1667, 0.1514], ["Si", 0.3333, 0.5, 0.1514], ["Si", 0.5, 0.8333, 0.1514], ["Si", 0.5, 0.3333, 0.1514], ["Si", 0.6667, 0.6667, 0.1514], ["Si", 0.8333, 0.0, 0.1514], ["Si", 0.6667, 0.1667, 0.1514], ["Si", 0.8333, 0.5, 0.1514], ["Si", 0.0, 0.8333, 0.1514], ["Si", 0.0, 0.3333, 0.1514], ["C", 1.0, 0.5, 0.1639], ["C", 0.1667, 0.8333, 0.1639], ["C", 0.0, 0.0, 0.1639], ["C", 0.1667, 0.3333, 0.1639], ["C", 0.3333, 0.6667, 0.1639], ["C", 0.3333, 0.1667, 0.1639], ["C", 0.5, 0.5, 0.1639], ["C", 0.6667, 0.8333, 0.1639], ["C", 0.5, 1.0, 0.1639], ["C", 0.6667, 0.3333, 0.1639], ["C", 0.8333, 0.6667, 0.1639], ["C", 0.8333, 0.1667, 0.1639], ["Si", 1.0, 0.5, 0.2018], ["Si", 0.1667, 0.8333, 0.2018], ["Si", 0.0, 0.0, 0.2018], ["Si", 0.1667, 0.3333, 0.2018], ["Si", 0.3333, 0.6667, 0.2018], ["Si", 0.3333, 0.1667, 0.2018], ["Si", 0.5, 0.5, 0.2018], ["Si", 0.6667, 0.8333, 0.2018], ["Si", 0.5, 1.0, 0.2018], ["Si", 0.6667, 0.3333, 0.2018], ["Si", 0.8333, 0.6667, 0.2018], ["Si", 0.8333, 0.1667, 0.2018], ["C", 0.1667, 0.6667, 0.2145], ["C", 0.3333, 0.0, 0.2145], ["C", 0.1667, 0.1667, 0.2145], ["C", 0.3333, 0.5, 0.2145], ["C", 0.5, 0.8333, 0.2145], ["C", 0.5, 0.3333, 0.2145], ["C", 0.6667, 0.6667, 0.2145], ["C", 0.8333, 0.0, 0.2145], ["C", 0.6667, 0.1667, 0.2145], ["C", 0.8333, 0.5, 0.2145], ["C", 0.0, 0.8333, 0.2145], ["C", 0.0, 0.3333, 0.2145], ["H", 0.1667, 0.6667, 0.2359], ["H", 0.3333, 0.0, 0.2359], ["H", 0.1667, 0.1667, 0.2359], ["H", 0.3333, 0.5, 0.2359], ["H", 0.5, 0.8333, 0.2359], ["H", 0.5, 0.3333, 0.2359], ["H", 0.6667, 0.6667, 0.2359], ["H", 0.8333, 0.0, 0.2359], ["H", 0.6667, 0.1667, 0.2359], ["H", 0.8333, 0.5, 0.2359], ["H", 0.0, 0.8333, 0.2359], ["H", 0.0, 0.3333, 0.2359], ["O", 0.9642, 0.4124, 0.6933], ["O", 0.3641, 0.8239, 0.712], ["Al", 0.2235, 0.8654, 0.7165], ["Sr", 0.3249, 0.5158, 0.6182], ["O", 0.7164, 0.1387, 0.8062], ["Al", 0.7587, 0.8549, 0.8919], ["Sr", 0.4288, 0.5596, 0.8728], ["O", 0.6339, 0.5749, 0.8536], ["O", 0.4701, 0.9298, 0.7821], ["O", 0.1562, 0.5632, 0.8], ["O", 0.0969, 0.8113, 0.6903], ["Sr", 0.5394, 0.8244, 0.679], ["O", 0.8195, 0.7745, 0.7984], ["O", 0.8295, 0.1894, 0.5829], ["O", 0.6636, 0.8444, 0.5843], ["O", 0.9935, 0.4841, 0.9653], ["O", 0.3407, 0.1641, 0.5805], ["O", 0.8368, 0.5108, 0.649], ["O", 0.1868, 0.1629, 0.9193], ["Sr", 0.4517, 0.1872, 0.9226], ["O", 0.0304, 0.1804, 0.6644], ["O", 0.4353, 0.5921, 0.7981], ["O", 0.8634, 0.9952, 0.9146], ["O", 0.8176, 0.433, 0.8196], ["O", 0.799, 0.944, 0.8608], ["Al", 0.0277, 0.8549, 0.5964], ["O", 0.1371, 0.7959, 0.748], ["Al", 0.664, 0.2563, 0.8217], ["Al", 0.7059, 0.5532, 0.8833], ["Sr", 0.9768, 0.642, 0.7875], ["Sr", 0.9783, 0.2896, 0.8181], ["O", 0.1827, 0.4529, 0.7374], ["O", 0.1629, 0.8326, 0.5814], ["Al", 0.8422, 0.1107, 0.6643], ["Sr", 0.3662, 0.9572, 0.8283], ["O", 0.0667, 0.1297, 0.8014], ["O", 0.8245, 0.4829, 0.8836], ["Sr", 0.8782, 0.4409, 0.6066], ["Sr", 0.9447, 0.9595, 0.7647], ["Sr", 0.603, 0.0167, 0.6164], ["O", 0.0954, 0.501, 0.6405], ["O", 0.1585, 0.8362, 0.9652], ["Sr", 0.3209, 0.7975, 0.9383], ["Sr", 0.0328, 0.5739, 0.8508], ["O", 0.4961, 0.4817, 0.5827], ["Al", 0.1766, 0.1878, 0.9527], ["Al", 0.4723, 0.3166, 0.5977], ["O", 0.7065, 0.2106, 0.9098], ["O", 0.3548, 0.9479, 0.9023], ["Sr", 0.5513, 0.9632, 0.8788], ["Sr", 0.3115, 0.6948, 0.7574], ["Al", 0.7682, 0.2962, 0.8782], ["Sr", 0.6381, 0.8485, 0.8116], ["Sr", 0.1675, 0.0623, 0.6698], ["Sr", 0.7299, 0.7426, 0.6248], ["Sr", 0.174, 0.7634, 0.6486], ["Sr", 0.207, 0.4395, 0.6899], ["Al", 0.646, 0.0758, 0.7733], ["O", 0.6148, 0.1873, 0.7506], ["Sr", 0.994, 0.1531, 0.6147], ["O", 0.3724, 0.6502, 0.9674], ["Al", 0.6224, 0.3574, 0.7429], ["O", 0.8164, 0.7277, 0.899], ["O", 0.4259, 0.3117, 0.6299], ["O", 0.7488, 0.0607, 0.6942], ["Sr", 0.2508, 0.3515, 0.7744], ["O", 0.3259, 0.1825, 0.9675], ["O", 0.6873, 0.8548, 0.9678], ["O", 0.3281, 0.3002, 0.6915], ["O", 0.0026, 0.9893, 0.5808], ["Sr", 0.0238, 0.1763, 0.8847], ["O", 0.4984, 0.2218, 0.8073], ["Al", 0.3029, 0.2201, 0.7227], ["O", 0.4149, 0.7628, 0.8403], ["O", 0.0178, 0.0361, 0.9678], ["Sr", 0.0038, 0.8785, 0.9317], ["O", 0.5147, 0.6243, 0.6527], ["O", 0.1716, 0.3321, 0.9679], ["O", 0.1169, 0.8074, 0.8273], ["O", 0.9274, 0.309, 0.8663], ["O", 0.5032, 0.9959, 0.9658], ["O", 0.3305, 0.6747, 0.5831], ["O", 0.3137, 0.0597, 0.7167], ["O", 0.4362, 0.3138, 0.7484], ["Sr", 0.3537, 0.0696, 0.7692], ["Sr", 0.6285, 0.5163, 0.8054], ["Sr", 0.975, 0.9164, 0.832], ["Sr", 0.5556, 0.1118, 0.7013], ["O", 0.5708, 0.4576, 0.9083], ["O", 0.4336, 0.9284, 0.651], ["O", 0.7611, 0.9625, 0.6416], ["O", 0.7713, 0.0333, 0.76], ["O", 0.653, 0.3735, 0.7079], ["Sr", 0.5848, 0.6386, 0.9412], ["Al", 0.3072, 0.5985, 0.8202], ["Al", 0.9267, 0.4162, 0.6599], ["O", 0.16, 0.3342, 0.5829], ["O", 0.8657, 0.6857, 0.5838], ["O", 0.6486, 0.3178, 0.9664], ["O", 0.8213, 0.2414, 0.6438], ["O", 0.6377, 0.3246, 0.5832], ["O", 0.8176, 0.6631, 0.9647], ["Sr", 0.9072, 0.5827, 0.7139], ["O", 0.1326, 0.1567, 0.7376], ["Sr", 0.7478, 0.0775, 0.9441], ["O", 0.7647, 0.5099, 0.7575], ["Sr", 0.5602, 0.4314, 0.6685], ["Sr", 0.817, 0.4693, 0.9345], ["Sr", 0.9317, 0.2245, 0.7281], ["O", 0.6232, 0.194, 0.8556], ["O", 0.0304, 0.8802, 0.6299], ["O", 0.2205, 0.4629, 0.8451], ["O", 0.5729, 0.7748, 0.9028]]}, "definitions": "The barrier for holes is the channel's valence edge less the insulator's, and that for electrons is the insulator's conduction edge less the channel's. By our own rule, the glass's valence edge passes over one filled level for every 20 anions, which in oxides usually puts it 0.2 to 0.7 eV under the highest, and with nitrogen can put it further. Its conduction edge passes over up to as many empty levels that are spread over fewer than ten atoms.", "run_times": ["r²SCAN and HSE06 on the channel's crystal (8 atoms): 8 s on 16 vCPUs (Intel Xeon).", "melt, quench and vibrations of the glass with PET-MAD, 6 runs (114 atoms): 2,126 to 2,203 s each on 4 vCPUs (AMD EPYC).", "r²SCAN relaxation of the glass in the DFT code, 6 runs (114 atoms): 162 to 556 s each on 16 vCPUs (AMD EPYC, Intel Xeon).", "levels of the glass in the DFT code, once with HSE06 and twice with dielectric-dependent PBE0, 6 runs (114 atoms): 250 to 429 s each on 16 vCPUs (AMD EPYC).", "melt and quench of the insulator on the channel with PET-MAD, 10 runs (281 atoms): 863 to 1,657 s each on 16 vCPUs (AMD EPYC, Intel Xeon).", "r²SCAN relaxation of the stack in the DFT code, 10 runs (377 atoms): 230 to 572 s each on 16 vCPUs (AMD EPYC, Intel Xeon)."]}